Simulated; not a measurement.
{"formula": "Sr2ScO3Cl", "space_group": "P4/nmm", "property": "orbital make-up of the electronic states", "method": {"name": "r²SCAN, with Löwdin's projections of the states", "program": "our DFT code", "known_error": "In our tests on 61 crystals, our DFT code and VASP agreed within 0.05 eV on a centre and 1 point on a share nine times in ten, but another choice of orbitals often changes a share by 10 to 60% of itself, and typically moves a centre by 0.1 eV, or by 0.3 for an early metal's d and 0.7 for a metal's p."}, "notes": ["Our DFT code projects the states on free atoms' orbitals, made orthogonal by Löwdin's method, and our own script averages over energy, so counts and shares are approximate.", "A shell's centre is the mean energy of the middle 80% of its filled states, over all its element's atoms, and its marks are the means around their 10% and 90% points. Its count includes its share of the bonds, so a formally empty shell has one too.", "What a shell has below the lowest energy that is counted, as in the 2s bands of N, O and F, is left out, so its count can be short.", "Energies are from the valence-band top, and states are counted down to −12 eV. A shell may have gaps between its marks, so its centre is a mean and needn't be a level. Weight in a distant band can pull a mark far out, and the centre too.", "The shares of the highest filled and the lowest empty state are means over any states that are degenerate with them. Those within 0.3 eV can differ, since a flatter band nearby can outweigh that state.", "The rest of the states lies in shells that aren't named, such as most elements' outer s, or in no orbital, as between the atoms. At the lowest empty state it is so large that the named shells are a poor description. Most metals' empty p shells aren't projected on, so their neighbours' counts and shares take in part of that weight.", "The empty d shell of Sr is projected on for the shares, and not for the counts.", "The d shells of Sr and Sc are wide enough to take in part of the neighbours' states, so their weight in the filled states can be too high.", "The remaining notes are on the crystal's structure and ground state.", "The gap in r²SCAN is typically 20 to 30% too narrow, by our tests."], "values": {"filled_shells": {"Sc 3d": {"electrons_per_atom": 1.3, "centre_eV": -2.08, "lower_mark_eV": -2.9, "upper_mark_eV": -1.1}, "O 2p": {"electrons_per_atom": 5.2, "centre_eV": -1.48, "lower_mark_eV": -2.6, "upper_mark_eV": -0.6}, "Cl 3p": {"electrons_per_atom": 5.7, "centre_eV": -2.86, "lower_mark_eV": -3.7, "upper_mark_eV": -1.8}}, "shares_within_0.3_eV_of_the_valence_band_top_percent": {"O 2p": 94, "Sr 4d": 4, "the rest": 1}, "shares_within_0.3_eV_of_the_conduction_band_bottom_percent": {"Sc 3d": 36, "Sr 4d": 35, "O 2p": 2, "the rest": 27}, "shares_of_the_highest_filled_state_percent": {"O 2p": 95, "Sr 4d": 4, "the rest": 1}, "shares_of_the_lowest_empty_state_percent": {"Sr 4d": 16, "O 2p": 2, "Sc 3d": 2, "the rest": 80}}, "structure": {"origin_choice": 2, "cell": {"a": 4.08, "c": 14.119}, "sites": [["Sr", "2c", 0.25, 0.25, 0.0958], ["Sr", "2c", 0.25, 0.25, 0.3474], ["Sc", "2c", 0.25, 0.25, 0.7863], ["O", "2c", 0.25, 0.25, 0.926], ["O", "4f", 0.75, 0.25, 0.2366], ["Cl", "2c", 0.25, 0.25, 0.5753]], "relaxed_in": "r²SCAN", "starting_structure": "a calculated one from the Open Quantum Materials Database"}, "ground_state": {"method": "r²SCAN", "program": "our DFT code", "energy_above_hull_meV_per_atom": 0, "magnetic_order": "none"}, "run_times": {"this_property": ["Our DFT code, r²SCAN single point with density of states, 2 runs (14 atoms, 108 k-points, 784-point k-mesh for the density of states): 11 to 16 s each on 16 vCPUs (AMD EPYC).", "Of these, the runs added for the analysis of the shells (methods run: r²SCAN) used 2.9 vCPU-minutes.", "Of these, the runs added for the analysis of the band edges (methods run: r²SCAN) used 4.3 vCPU-minutes.", "A calculation may also rest on runs that weren't added for it."]}}